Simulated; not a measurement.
{"formula": "AgNiF4", "space_group": "P2_1/c", "property": "band gap and magnetic moments under pressure", "method": {"name": "r²SCAN+U (U = 2.4 eV on Ni), from cells of slightly less and more volume with the shape and atoms relaxed, at 0 K", "program": "dft", "known_error": "In our tests of r²SCAN on nine mostly stiff crystals without moments, the gap's dE/d ln V was on average 1.0 eV from the measured one and its dE/dP 7 meV per GPa, though a soft crystal's error per GPa can be many times that, and those tests say nothing of a magnet's slopes."}, "notes": ["The remaining notes are on the crystal's structure and ground state.", "r²SCAN+U can choose the wrong magnetic order, or give one to a crystal that really has none."], "caution": "Some of these results are doubtful; see the notes after them.", "values": {"gap_slope_with_pressure_meV_per_GPa": null, "gap_slope_with_log_volume_eV": null, "least_direct_gap_slope_with_log_volume_eV": null, "log_moment_slope_with_log_volume": 0.14, "hydrostatic_bulk_modulus_GPa": 92.2}, "structure": {"cell": {"a": 5.663, "b": 4.879, "c": 5.674, "beta": 106.18}, "sites": [["Ag", "2a", 0, 0, 0], ["Ni", "2d", 0.5, 0, 0.5], ["F", "4e", 0.1726, 0.1676, 0.4042], ["F", "4e", 0.3687, 0.7093, 0.6847]], "relaxed_in": "r²SCAN+U (U = 2.4 eV on Ni)", "starting_structure": "a calculated one, made by putting other elements into a structure from the Materials Project or the Crystallography Open Database and relaxing it with the learned potential PET-OMat"}, "ground_state": {"method": "r²SCAN+U", "program": "dft", "energy_above_hull_meV_per_atom": 23, "band_gap_eV": 0.76, "magnetic_order": "antiferromagnetic"}, "notes_on_the_results": {"notes": ["With 2% less and more volume (steps of 0.02 in ln V), and the shape and atoms relaxed, in the same magnetic order, the pressure changes by +1.89 and −1.80 GPa, which is a bulk modulus of 92.2 GPa. Each 1% of volume changes a by 0.47%, b by 0.05% and c by 0.64%, and the angles too.", "The r²SCAN+U gap changes by +6 meV when squeezed and by +6 meV when stretched. Those make no single slope. The squeezed side alone gives a dE/d ln V of −0.28 eV and the stretched side 0.31, and neither counts as a result.", "The least direct gap changes by +12 meV when squeezed and by +4 meV when stretched. Those make no single slope. The squeezed side alone gives a dE/d ln V of −0.58 eV and the stretched side 0.19, and neither counts as a result.", "The integral of the spin density's size, which is 0.46 μB per atom, changes by −0.19% when squeezed and by +0.36% when stretched, so d ln m/d ln V is 0.14.", "The remaining notes are on the crystal's structure and ground state.", "The crystal has moments on Ag, which has no U, and in our tests on such compounds the gap in r²SCAN+U was typically a third of HSE06's."]}, "run_times": {"this_property": ["r²SCAN+U relaxation in a fixed cell, 9 runs (12 atoms, 240 k-points, spin-polarised): from 25 s (1 step) to 87 s (5 steps) on 16 vCPUs, summing to 7.4 min.", "r²SCAN+U single point with band energies, 3 runs (12 atoms, 240 k-points, bands at 107 k-points, spin-polarised): 22 to 29 s each on 16 vCPUs (AMD EPYC), summing to 75 s.", "Together these used 2.3 vCPU-hours."]}}